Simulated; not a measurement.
{"formula": "InGa7O12", "space_group": "P-1", "property": "spin–orbit splittings at the band edges", "method": {"name": "r²SCAN with spin–orbit coupling", "program": "dft", "known_error": "In our tests on 11 semiconductors with no atom heavier than tellurium, r²SCAN's split-off energies were typically 5% under the measured ones (in Carrier and Wei, arXiv:cond-mat/0403409), while its gaps are usually too narrow, and its spin splittings have had only one test against measurement (Sakano et al., arXiv:1205.3005)."}, "notes": ["The bands, and so the gap, were made self-consistent with spin–orbit coupling, with no atom moved.", "The crystal has an inversion, which with time reversal keeps every level twofold, so no band's spins are split.", "Coordinates of k are in the reciprocal axes of the conventional cell.", "The remaining notes are on the crystal's structure and ground state.", "The gap in r²SCAN is typically 20 to 30% too narrow, by our tests."], "structure": {"cell": {"a": 7.648, "b": 7.747, "c": 8.508, "alpha": 72.23, "beta": 75.52, "gamma": 67.08}, "sites": [["In", "2i", 0.0227, 0.2895, 0.2882], ["Ga", "2i", 0.0923, 0.0959, 0.7071], ["Ga", "2i", 0.1645, 0.6662, 0.0469], ["Ga", "2i", 0.2274, 0.4593, 0.4589], ["Ga", "2i", 0.2801, 0.0402, 0.0355], ["Ga", "2i", 0.3498, 0.8414, 0.4509], ["Ga", "2i", 0.4175, 0.4071, 0.7948], ["Ga", "2i", 0.4774, 0.2107, 0.2099], ["O", "2i", 0.0352, 0.3173, 0.536], ["O", "2i", 0.0561, 0.2724, 0.0384], ["O", "2i", 0.1259, 0.8711, 0.1334], ["O", "2i", 0.1369, 0.8988, 0.6093], ["O", "2i", 0.2163, 0.4606, 0.6877], ["O", "2i", 0.2259, 0.4456, 0.2201], ["O", "2i", 0.3023, 0.0197, 0.8104], ["O", "2i", 0.3021, 0.0537, 0.2687], ["O", "2i", 0.3708, 0.6182, 0.8786], ["O", "2i", 0.3724, 0.6361, 0.3702], ["O", "2i", 0.4452, 0.2248, 0.4411], ["O", "2i", 0.4649, 0.1912, 0.973]], "relaxed_in": "r²SCAN", "starting_structure": "an ordered model of a disordered alloy, made by putting other elements into a structure from the Materials Project or the Crystallography Open Database and relaxing it with the learned potential PET-OMat"}, "values": {"r²SCAN_gap_without_the_coupling_eV": 2.79, "r²SCAN_gap_with_the_coupling_eV": 2.79, "valence_top_at": "near k = (0, 0.33, 0.33)", "conduction_bottom_at": "Γ", "valence_spin_splitting_meV": 0, "valence_spin_splitting_coefficient_α_eV_Å": 0, "conduction_spin_splitting_meV": 0, "conduction_spin_splitting_coefficient_α_eV_Å": 0}, "ground_state": {"method": "r²SCAN", "program": "dft", "energy_above_hull_meV_per_atom": 7, "magnetic_order": "none"}, "notes_on_the_results": {"notes": ["Without the coupling, neither edge is a threefold level that lies clear of the other bands, so no split-off energy is given."]}, "run_times": {"this_property": ["r²SCAN+SOC single point with band energies (40 atoms, 3×3×3 k-mesh, with a search for the band edges over many further k-points): 44 s on 16 vCPUs (AMD EPYC)."]}}